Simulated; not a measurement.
{"material": "amorphous Mo₅₉Ta₄₁", "nominal_atomic_percent": {"Mo": 59.0, "Ta": 41.0}, "how_its_cells_were_made": "The learned potential PET-MAD-S 1.6 cooled 6 melts of about 100 atoms (starting temperature 2500 to 2800 K) at 22 to 180 K/ps, with its pressure corrected to DFT's, to 45% of their starting temperature, and then to 300 K in a few ps. VASP, in r²SCAN at one k-point, without spin, then relaxed each glass's atoms and volume at 0 K. So fast a quench leaves more disorder than a real glass has, and the composition may really crystallise or unmix.", "cell": "Number 5 of 5. One cell's values scatter about the glass's.", "atoms_in_the_cell": {"Mo": 60, "Ta": 42}, "structure": {"method": "A learned potential's quench, relaxed in r²SCAN by VASP.", "cubic_cell_side_angstrom": 12.035, "positions_angstrom": {"Mo": [[0.72, 9.36, 1.23], [5.67, 6.43, 7.48], [6.59, 6.26, 0.5], [1.03, 0.8, 3.66], [2.08, 3.64, 1.11], [11.8, 0.68, 10.33], [11.12, 11.82, 0.99], [11.86, 8.84, 4.4], [9.36, 1.94, 0.28], [8.91, 3.37, 2.31], [5.94, 3.83, 7.42], [11.42, 2.11, 2.17], [11.97, 2.85, 11.53], [4.16, 4.54, 11.58], [0.89, 8.15, 10.17], [6.12, 11.92, 4.9], [10.13, 8.85, 1.82], [3.18, 8.75, 11.2], [9.21, 0.06, 10.74], [8.91, 0.11, 5.7], [4.49, 7.3, 1.63], [1.7, 5.19, 10.77], [0.42, 3.77, 3.88], [6.05, 11.31, 2.0], [9.17, 6.05, 1.64], [1.3, 1.83, 6.02], [10.59, 10.94, 3.48], [11.22, 7.07, 11.98], [4.65, 4.64, 2.08], [6.78, 0.81, 0.14], [7.71, 2.48, 9.79], [5.07, 4.47, 4.86], [3.67, 2.02, 7.89], [1.76, 0.29, 8.42], [7.26, 8.05, 5.3], [1.46, 10.87, 10.92], [8.86, 2.83, 6.98], [4.73, 11.7, 7.94], [8.71, 5.23, 8.54], [7.76, 7.78, 8.02], [2.34, 8.08, 3.1], [3.4, 10.23, 1.21], [2.56, 10.01, 8.38], [3.18, 6.47, 6.12], [10.04, 4.71, 4.3], [1.73, 10.5, 3.46], [2.0, 6.75, 0.74], [11.82, 6.82, 2.68], [9.06, 0.18, 8.26], [2.99, 2.72, 3.42], [7.25, 10.55, 7.11], [4.55, 1.93, 5.43], [0.42, 8.44, 7.29], [8.53, 9.84, 9.55], [6.67, 11.73, 9.77], [9.75, 9.65, 6.43], [7.55, 2.65, 4.89], [5.0, 6.96, 4.31], [8.03, 10.22, 3.97], [4.86, 6.89, 10.63]], "Ta": [[0.99, 3.14, 8.7], [3.23, 11.59, 5.75], [3.24, 7.48, 8.61], [6.73, 3.53, 0.48], [5.54, 9.15, 9.25], [11.25, 1.14, 7.35], [8.46, 10.6, 0.84], [7.12, 5.3, 3.25], [11.23, 4.07, 6.76], [4.25, 1.88, 0.8], [1.02, 5.96, 7.97], [11.24, 5.29, 9.87], [8.48, 0.68, 2.87], [10.19, 6.9, 6.67], [0.53, 6.27, 5.19], [5.25, 2.25, 10.09], [8.42, 7.85, 11.37], [2.54, 5.46, 3.4], [5.96, 9.43, 11.94], [3.82, 0.2, 3.05], [4.79, 9.6, 3.75], [2.48, 2.09, 10.68], [4.11, 11.53, 10.82], [10.45, 7.92, 9.18], [9.11, 4.69, 11.39], [6.67, 1.32, 7.33], [11.47, 10.56, 8.71], [10.51, 1.9, 4.67], [3.65, 4.59, 8.88], [10.85, 9.76, 11.35], [7.2, 8.26, 2.27], [6.51, 5.04, 9.94], [0.35, 11.04, 5.99], [2.44, 4.04, 6.13], [1.65, 0.52, 1.01], [11.64, 4.73, 1.19], [5.08, 9.19, 6.54], [5.98, 2.25, 2.97], [7.86, 5.4, 5.97], [2.51, 8.88, 5.67], [10.19, 2.74, 9.39], [9.42, 7.41, 4.04]]}}, "density": {"method": "The volume that VASP's r²SCAN gave after the learned potential's quench.", "known_error": "Against 31 measured amorphous metals it was 3% high on average, and its root-mean-square error in a change was 9%.", "g_per_cm3": 12.7}, "resistivity": {"method": "Calculated by the Kubo–Greenwood formula, in r²SCAN without spin, by our plane-wave PAW DFT code, at 500 eV on a shifted 3×3×3 mesh. The formula's delta function is broadened to a half-width of 0.1 eV at 1/e of its height. The conductivity is averaged over the axes. The structure is VASP's relaxed one, with no thermal motion, so the temperature enters only by the Fermi function. Spin–orbit coupling, localisation beyond the cell, and a real sample's impurities, voids and surfaces are left out.", "known_error": "It narrowly missed our bar on 93 measured amorphous metals with under 40% of Mn, Fe and Co. It was about 10% low on average, and the root-mean-square error of the logarithm was 26% (32% among films), against 53% for one constant. By a split made afterwards, the 71 that are based on transition metals give 21% against 28%, with 83% of clearly different pairs in the right order, where our bar is 85%. All ten that measure over 300 µΩ cm came out at 0.4 to 0.7 of that. Only one of the 93 held nitrogen, and none was a boride or phosphide of an early transition metal.", "at_300_k_microohm_cm": 113.0, "at_other_broadenings_microohm_cm": {"0.05 eV": 110.0, "0.2 eV": 115.0, "0.4 eV": 114.0}, "notes_on_the_results": {"cautions": ["Among the checked alloys that were calculated at 100 to 200 µΩ cm, one constant did as well as this method (22%), so a small difference from another such alloy may not be real."]}}, "density_of_states": {"method": "Our sums over the same levels, in r²SCAN without spin, by our plane-wave PAW DFT code, each broadened by exp(−x²/s²) with s = 0.15 eV, and counting both spins.", "known_error": "It wasn't checked against measurements. A measured Sommerfeld coefficient is larger than the bare one, by the electrons' coupling to vibrations and spins.", "at_the_fermi_level_per_ev_and_atom": 0.83}, "run_times": ["r²SCAN ground state and Kubo–Greenwood sums in our DFT code (102 atoms): 431 s on 16 vCPUs (AMD EPYC)."]}